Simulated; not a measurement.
{"formula": "NaBiZn2F8", "space_group": "Cmmm", "property": "effective masses", "method": {"name": "r²SCAN without spin–orbit coupling or phonons, as the bare bands' conductivity masses, averaged over each edge's carriers at 300 K", "program": "The DFT code and BoltzTraP2 26.3.1", "known_error": "Without spin–orbit coupling, masses in compounds of Tl, Pb, Bi, Po or At can be far off, and in our tests on two lead chalcogenides were about four times the measured ones or more."}, "notes": ["A carrier's mass is the harmonic mean over directions.", "The distance to the next band is the least at one k-point, among the states within 0.1 eV of the edge.", "Spin–orbit coupling on its heavy atoms can change the masses markedly.", "Coordinates of k are in the reciprocal axes of the conventional cell.", "The remaining notes are on the crystal's structure and ground state.", "Without spin–orbit coupling, the gap in r²SCAN of a compound of Pb, Bi or Po can be far wider than the real one, as it is in PbTe and Bi₂Te₃.", "With spin–orbit coupling a gap in r²SCAN is usually too narrow, so it needn't be nearer the real one than the gap without."], "values": {"electron_mass_mₑ": 0.89, "electron_masses_by_direction_mₑ": {"along b": 0.62, "along c": 1.1, "along a": 1.2}, "electron_density_of_states_mass_mₑ": 1.4, "effective_density_of_conduction_states_at_300_K_per_cm3": 4.3e+19, "conduction_bottom_at": "zone-boundary point k = (0.5, 0.5, 0)", "distance_to_the_next_conduction_band_eV": 1.3, "hole_mass_mₑ": 2.1, "hole_masses_by_direction_mₑ": {"along a": 1.1, "along b": 3.0, "along c": 4.2}, "hole_density_of_states_mass_mₑ": 3.6, "effective_density_of_valence_states_at_300_K_per_cm3": 1.7e+20, "valence_top_at": "near k = (0, 0.67, 0.5)", "distance_to_the_next_valence_band_eV": 0.86}, "structure": {"cell": {"a": 7.029, "b": 7.126, "c": 6.615}, "sites": [["Na", "2a", 0, 0, 0], ["Bi", "2d", 0, 0, 0.5], ["Zn", "4l", 0, 0.5, 0.2311], ["F", "4i", 0, 0.3164, 0], ["F", "4j", 0, 0.3213, 0.5], ["F", "8o", 0.2181, 0, 0.2515]], "relaxed_in": "r²SCAN", "starting_structure": "a calculated one from the Alexandria database"}, "ground_state": {"method": "r²SCAN", "program": "dft", "energy_above_hull_meV_per_atom": 69, "magnetic_order": "none"}, "run_times": {"this_property": ["r²SCAN single point with band energies (12 atoms, 72 k-points, bands at 63 k-points): 13 s on 4 vCPUs (Intel Xeon).", "r²SCAN single point with band energies, 4 runs (12 atoms, 72 k-points): from 11 s to 16 s (both of those: bands at 320 k-points) on 16 vCPUs (Intel Xeon), summing to 55 s.", "BoltzTraP2, band interpolation and Boltzmann transport (12 atoms, 2 bands, 568 irreducible k-points): 4 s on 4 vCPUs (Intel Xeon).", "Together these used 16 vCPU-minutes."]}}